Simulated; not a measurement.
{"formula": "Ta4FeRh", "space_group": "P4/mcc", "property": "Bader charges", "method": {"name": "r²SCAN, with Bader's analysis of the density", "program": "our DFT code", "known_error": "In our tests on over 100 crystals, our DFT code's and VASP's mean charges of an element differed by 0.01 e in the median, and by about 0.3 e at most, in perchlorates, where our DFT code's match a calculation with all the electrons."}, "notes": ["A Bader charge is not an oxidation state: in a salt it's usually smaller, and in an alloy it also counts how the atoms share the space.", "Our own script averages the atoms' charges, and gives any maximum of the density on a bond between two like atoms of a non-metal or metalloid to those atoms.", "Electrons between the atoms, as in an electride, count as an atom's unless the density has a maximum there.", "The values leave out spin–orbit coupling.", "The remaining notes are on the crystal's structure and ground state.", "r²SCAN puts the magnetic metals Cr, Fe and Co too low in energy beside many of their compounds, so one that has been made can seem unstable, most of all where that element is among its competing phases.", "r²SCAN can give a metal moments that are too large, or that the real one lacks, and can choose the wrong order."], "values": {"mean_charges_e": {"Ta": 0.69, "Fe": -1.28, "Rh": -1.5}, "mean_basin_volumes_Å3": {"Ta": 16.3, "Fe": 14.7, "Rh": 17.9}}, "structure": {"cell": {"a": 6.202, "c": 5.085}, "sites": [["Ta", "8m", 0.1525, 0.3336, 0], ["Fe", "2a", 0, 0, 0.25], ["Rh", "2c", 0.5, 0.5, 0.25]], "relaxed_in": "r²SCAN", "starting_structure": "a calculated one from the Alexandria database"}, "ground_state": {"method": "r²SCAN", "program": "our DFT code", "energy_above_hull_meV_per_atom": 108, "magnetic_order": "ferromagnetic"}, "run_times": {"this_property": ["Our DFT code, r²SCAN single point with Bader charges (12 atoms, 432 k-points, spin-polarised): 51 s on 16 vCPUs (AMD EPYC)."]}}